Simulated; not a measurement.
{"material": "amorphous SiO₂/largely crystalline HfO₂ with an oxide layer of 75% Ho and 25% Ge", "family": "dipole layers between amorphous silica and largely crystalline hafnia", "design": {"dopant": "Ho", "codopant": "Ge", "share": 25}, "added_cations_1e14_per_cm2": {"Ge": 1.81, "Ho": 5.44}, "method": "Learned potentials made this structure. NEP89 quenched the two films, and PET-MAD relaxed them, and then, with every mass set to 25 u, melted the middle of the stack at 5000 K, held it at 3200 K for 4.5 ps, cooled it to 1400 K in 9 ps and then to 100 K, and relaxed it. r²SCAN in our DFT code at 500 eV (PAW, Γ point, dipole correction) then relaxed it for up to 12 steps, towards 0.12 eV/Å. Atoms tagged 0 stayed where the potentials put them, and those tagged 2 moved as one body. The undoped stacks' and crystalline oxides' values were calculated beforehand in our DFT code, with the same PAW files. A threshold shift is the vacuum step of a blank, which is the same stack with a layer of HfO₂, less this stack's. The learned potential is poor for open 4f shells, so it melted Y in place of Ho, and only the DFT relaxation tells the two apart. There Ho is trivalent, with its 4f electrons held in the core, so their levels are left out of the gap.", "check_against_measurements": "This method missed its check: for six elements, differences between mean shifts were 0.32 V off, where 0.25 was allowed and predicting no change gives 0.44. That supports a large change's direction, and not its size. The other quantities are unchecked. No measured shift was compared for Ge. No measured shift was compared for Ho.", "limits": "There is no silicon channel, gate metal or fixed charge, and the layer was put at the interface by hand. The potentials have no explicit long-range electrostatics. PET-MAD's energies favour large dipoles more than r²SCAN's do, so it probably exaggerates differences between layers. The slab's free faces can set its gap. The melt's height is fixed by an assumed volume for each oxide, which the added thickness mostly repeats.", "note": "This is one small glass. Its step scatters from glass to glass by 0.6 to 1.2 V, depending on the layer, so only the mean of many is a prediction. A state's shares are as our DFT code divides it among the atoms, and another division would give other shares.", "caution": "Some of these results are doubtful; see the notes after them.", "zero_of_the_shifts": "The blank only adds HfO₂ to HfO₂, which should shift nothing, yet its vacuum step lies 0.26 ± 0.05 V from that of the stack with no layer, for an unknown cause. So the zero of these shifts is unsure by about that much, and those from the blank were mostly more negative than the measured ones.", "threshold_shift_of_all_cells_V": {"mean": -0.332, "standard_error": 0.077, "cells": 127, "mean_from_the_stack_with_no_layer": -0.067}, "r2SCAN": {"vacuum_step_hafnia_less_silica_eV": -1.882, "slab_gap_eV": 3.468, "highest_filled_state_shares": {"Si": 0.04, "O": 0.94, "Hf": 0.0, "Ge": 0.0, "Ho": 0.02}, "lowest_empty_state_shares": {"Si": 0.0, "O": 0.48, "Hf": 0.51, "Ge": 0.01, "Ho": 0.0}, "threshold_shift_V": 0.255, "largest_force_left_eV_per_angstrom": 0.075, "dopants": {"Ge": {"effective_coordination_number": 4.26, "oxygen_bond_angstrom": 1.806, "share_of_its_oxygens_on_Si": 0.11, "share_of_its_oxygens_on_Hf": 0.89}, "Ho": {"effective_coordination_number": 5.25, "oxygen_bond_angstrom": 2.264, "share_of_its_oxygens_on_Si": 0.54, "share_of_its_oxygens_on_Hf": 0.54}}, "Si_O_Si_bridges": 40, "oxygens_on_one_Si": 16, "O_O_bonds": 0}, "structure_from_the_learned_potentials": {"cell_angstrom": [10.5, 10.5, 29.0], "elements": "Si Si O O Si O O Si O Si Si Si O O O O Si Si O O O O Si O O O O O Si O Si O O O O O Si O Si O Si O O O O O O O O O Si O Si Si Si Si O Si O O O O O Si Si O O O O O O Si O O O O O O Hf O O O O O Hf O O Hf O Hf O O Hf O O O Hf Hf O Hf Hf O O Hf O O O O Hf Hf O Hf Hf Hf O O O O Hf O O O O O O O Hf O Hf Hf O O Hf O O O O Hf Hf Hf O Hf O O O O O Ge O O Ho O Ho O Ho Ho O Ho Ge O O O O Ho O", "tags": "100111101110010111010010101001011010100111000111111010001110000100111010112212212112222221111121121222211212222121211112221111112122212121211122111111111111111111111", "positions_angstrom": [[7.798, 5.222, 13.865], [10.06, 7.42, 6.259], [2.42, 7.739, 7.397], [3.774, 7.859, 9.601], [7.782, 2.628, 11.264], [0.503, 3.436, 9.4], [5.778, 5.948, 9.475], [6.4, 3.985, 6.805], [5.838, 7.916, 11.13], [2.562, 9.913, 13.05], [4.907, 4.601, 14.072], [7.18, 6.887, 5.952], [9.618, 8.591, 7.31], [5.782, 10.493, 10.798], [2.889, 2.609, 8.321], [0.8, 9.427, 9.898], [0.21, 3.735, 10.943], [7.15, 5.077, 9.428], [6.654, 5.325, 5.862], [9.685, 7.914, 11.317], [2.307, 5.9, 5.601], [6.117, 7.909, 5.222], [4.788, 6.865, 10.44], [0.992, 3.598, 6.795], [4.075, 3.909, 9.993], [8.722, 7.001, 5.393], [8.583, 5.851, 12.612], [6.251, 1.048, 8.369], [8.091, 9.01, 7.675], [3.968, 6.145, 11.582], [3.432, 8.661, 8.247], [2.758, 1.014, 13.351], [0.966, 9.887, 12.48], [0.709, 1.144, 8.242], [7.145, 3.904, 10.538], [4.889, 4.062, 7.374], [9.258, 6.356, 11.229], [2.571, 5.163, 8.076], [4.986, 8.916, 5.847], [7.504, 9.522, 15.396], [1.626, 0.204, 9.265], [2.428, 1.067, 17.762], [0.806, 8.001, 5.354], [0.138, 6.085, 7.019], [6.625, 2.439, 6.224], [3.768, 9.458, 12.07], [7.964, 1.343, 10.308], [8.873, 1.016, 13.838], [9.394, 2.983, 11.61], [8.385, 6.048, 9.907], [0.652, 8.661, 11.328], [2.778, 10.134, 8.24], [5.976, 9.565, 14.844], [1.266, 2.675, 8.13], [3.678, 4.028, 8.441], [6.469, 0.862, 6.744], [0.104, 5.372, 11.156], [5.363, 9.274, 11.82], [5.811, 10.479, 18.086], [7.447, 4.266, 8.004], [7.717, 10.283, 6.688], [4.834, 8.659, 7.453], [3.55, 8.438, 5.16], [6.917, 0.308, 9.656], [1.484, 5.181, 6.85], [7.299, 7.582, 7.438], [1.406, 3.372, 11.994], [7.749, 9.501, 9.18], [6.738, 2.295, 12.449], [5.354, 0.035, 5.819], [2.207, 1.055, 10.488], [2.321, 7.546, 5.782], [4.465, 6.547, 17.574], [3.386, 3.572, 17.484], [3.784, 4.57, 23.789], [6.23, 8.064, 23.836], [6.477, 3.895, 17.729], [6.549, 6.312, 22.024], [7.666, 1.064, 22.304], [3.117, 9.115, 17.546], [3.828, 6.309, 21.828], [1.488, 6.378, 17.475], [2.285, 8.237, 20.023], [9.083, 9.812, 21.828], [7.667, 4.563, 22.31], [9.037, 8.064, 23.785], [3.783, 1.065, 23.78], [2.418, 8.061, 22.306], [6.224, 1.059, 23.829], [10.434, 6.032, 16.143], [8.821, 2.598, 18.412], [1.303, 6.25, 14.703], [9.327, 9.432, 19.696], [0.57, 10.279, 19.071], [9.031, 1.066, 23.781], [2.651, 9.213, 14.518], [8.284, 3.981, 16.535], [10.331, 6.312, 23.413], [9.84, 7.98, 16.275], [2.418, 4.563, 22.31], [5.083, 9.81, 23.408], [6.548, 2.814, 22.022], [1.303, 9.812, 22.026], [4.827, 4.673, 16.902], [6.1, 9.279, 13.258], [6.228, 4.559, 23.84], [8.348, 5.836, 15.272], [9.077, 2.817, 21.828], [5.08, 6.31, 23.416], [2.414, 1.064, 22.309], [3.828, 2.82, 21.83], [1.598, 6.368, 19.454], [7.669, 8.062, 22.31], [3.004, 2.684, 19.202], [1.299, 6.311, 22.019], [8.882, 5.576, 17.734], [6.228, 5.368, 13.492], [0.903, 2.589, 19.197], [9.756, 3.397, 19.959], [9.035, 4.57, 23.786], [3.831, 9.81, 21.824], [1.298, 2.812, 22.019], [3.034, 0.651, 20.101], [8.79, 10.12, 17.844], [2.565, 4.627, 20.054], [7.844, 8.11, 20.221], [7.205, 1.778, 14.362], [7.335, 0.838, 20.138], [10.33, 9.811, 23.415], [5.322, 8.385, 17.851], [0.98, 8.06, 23.836], [0.974, 1.064, 23.838], [5.08, 2.812, 23.415], [7.974, 4.545, 20.234], [0.978, 4.56, 23.836], [10.233, 7.691, 19.414], [3.787, 8.063, 23.778], [5.242, 0.052, 20.169], [10.329, 2.813, 23.413], [8.666, 6.324, 19.555], [4.13, 5.661, 15.081], [6.818, 1.8, 18.302], [6.554, 9.811, 22.016], [9.077, 6.314, 21.828], [5.03, 8.693, 19.747], [10.465, 5.222, 19.842], [7.613, 1.981, 16.367], [8.386, 8.78, 16.713], [5.464, 3.559, 15.212], [5.04, 2.068, 19.301], [0.182, 1.483, 17.374], [8.087, 3.668, 14.354], [2.93, 7.39, 15.871], [7.24, 7.809, 17.63], [2.178, 5.666, 12.581], [0.365, 1.526, 13.402], [5.463, 0.618, 14.936], [3.54, 2.448, 11.452], [2.288, 9.874, 18.969], [1.03, 1.216, 15.422], [10.244, 3.911, 16.274], [3.832, 3.949, 13.097], [1.689, 7.586, 11.826], [3.134, 0.588, 15.736], [5.016, 8.621, 15.732]]}, "structure_after_r2SCAN": {"cell_angstrom": [10.5, 10.5, 29.0], "elements": "Si Si O O Si O O Si O Si Si Si O O O O Si Si O O O O Si O O O O O Si O Si O O O O O Si O Si O Si O O O O O O O O O Si O Si Si Si Si O Si O O O O O Si Si O O O O O O Si O O O O O O Hf O O O O O Hf O O Hf O Hf O O Hf O O O Hf Hf O Hf Hf O O Hf O O O O Hf Hf O Hf Hf Hf O O O O Hf O O O O O O O Hf O Hf Hf O O Hf O O O O Hf Hf Hf O Hf O O O O O Ge O O Ho O Ho O Ho Ho O Ho Ge O O O O Ho O", "tags": "100111101110010111010010101001011010100111000111111010001110000100111010112212212112222221111121121222211212222121211112221111112122212121211122111111111111111111111", "positions_angstrom": [[7.956, 5.376, 13.738], [10.06, 7.42, 6.259], [2.42, 7.739, 7.397], [3.796, 7.846, 9.587], [7.919, 2.704, 11.204], [0.544, 3.47, 9.376], [5.847, 5.984, 9.451], [6.4, 3.985, 6.805], [5.957, 8.026, 10.99], [2.721, 9.988, 12.968], [5.085, 4.754, 13.956], [7.18, 6.887, 5.952], [9.618, 8.591, 7.31], [5.88, 10.622, 10.783], [2.889, 2.609, 8.321], [0.858, 9.487, 9.89], [0.318, 3.828, 10.907], [7.227, 5.136, 9.397], [6.654, 5.325, 5.862], [9.786, 8.003, 11.248], [2.307, 5.9, 5.601], [6.117, 7.909, 5.222], [4.888, 6.931, 10.409], [0.992, 3.598, 6.795], [4.075, 3.981, 9.99], [8.722, 7.001, 5.393], [8.76, 5.974, 12.501], [6.251, 1.048, 8.369], [8.091, 9.01, 7.675], [4.155, 6.255, 11.637], [3.432, 8.661, 8.247], [2.956, 1.092, 13.205], [1.11, 9.94, 12.458], [0.709, 1.144, 8.242], [7.256, 3.995, 10.534], [4.889, 4.062, 7.374], [9.393, 6.446, 11.103], [2.571, 5.163, 8.076], [4.986, 8.916, 5.847], [7.704, 9.846, 15.238], [1.668, 0.258, 9.266], [2.77, 1.583, 17.56], [0.806, 8.001, 5.354], [0.138, 6.085, 7.019], [6.625, 2.439, 6.224], [3.892, 9.472, 11.991], [8.075, 1.44, 10.209], [9.136, 1.184, 13.755], [9.518, 3.066, 11.56], [8.49, 6.112, 9.806], [0.758, 8.721, 11.308], [2.778, 10.134, 8.24], [6.177, 9.796, 14.686], [1.266, 2.675, 8.13], [3.678, 4.028, 8.441], [6.469, 0.862, 6.744], [0.24, 5.465, 11.046], [5.489, 9.354, 11.733], [6.134, 10.88, 17.931], [7.447, 4.266, 8.004], [7.717, 10.283, 6.688], [4.834, 8.659, 7.453], [3.55, 8.438, 5.16], [7.008, 0.379, 9.631], [1.484, 5.181, 6.85], [7.299, 7.582, 7.438], [1.524, 3.474, 11.956], [7.799, 9.54, 9.178], [6.917, 2.355, 12.407], [5.354, 0.035, 5.819], [2.24, 1.135, 10.483], [2.321, 7.546, 5.782], [4.766, 6.954, 17.433], [3.705, 4.121, 17.4], [4.149, 5.14, 23.587], [6.594, 8.635, 23.634], [6.838, 4.303, 17.582], [6.914, 6.883, 21.822], [8.031, 1.635, 22.102], [3.419, 9.597, 17.371], [4.193, 6.88, 21.626], [1.762, 6.829, 17.304], [2.58, 8.804, 19.837], [9.448, 10.382, 21.625], [8.031, 5.134, 22.108], [9.402, 8.635, 23.583], [4.148, 1.636, 23.577], [2.782, 8.632, 22.104], [6.589, 1.63, 23.627], [10.737, 6.368, 16.003], [9.161, 3.026, 18.247], [1.627, 6.468, 14.58], [9.633, 9.996, 19.468], [0.868, 10.854, 18.867], [9.395, 1.637, 23.579], [2.836, 9.389, 14.468], [8.589, 4.306, 16.371], [10.696, 6.882, 23.211], [10.062, 8.276, 15.961], [2.782, 5.134, 22.108], [5.447, 10.38, 23.206], [6.913, 3.385, 21.82], [1.668, 10.383, 21.824], [5.194, 5.082, 16.753], [6.268, 9.364, 13.144], [6.593, 5.13, 23.638], [8.468, 6.058, 15.136], [9.441, 3.388, 21.626], [5.444, 6.881, 23.214], [2.779, 1.635, 22.107], [4.192, 3.391, 21.628], [1.913, 6.908, 19.288], [8.034, 8.632, 22.108], [3.337, 3.213, 19.073], [1.663, 6.882, 21.817], [9.277, 5.928, 17.56], [6.405, 5.451, 13.292], [1.255, 3.175, 19.006], [10.076, 3.96, 19.729], [9.4, 5.14, 23.584], [4.195, 10.38, 21.622], [1.662, 3.383, 21.817], [3.33, 1.172, 19.914], [9.113, 10.482, 17.576], [2.899, 5.186, 19.898], [8.179, 8.668, 20.03], [7.481, 1.939, 14.3], [7.739, 1.296, 19.934], [10.694, 10.382, 23.213], [5.624, 8.789, 17.724], [1.344, 8.63, 23.634], [1.338, 1.635, 23.636], [5.444, 3.383, 23.213], [8.312, 5.113, 20.034], [1.342, 5.131, 23.634], [10.537, 8.243, 19.155], [4.151, 8.634, 23.576], [5.572, 0.497, 19.986], [10.693, 3.383, 23.211], [8.985, 6.881, 19.305], [4.421, 5.929, 14.931], [7.146, 2.224, 18.152], [6.918, 10.381, 21.814], [9.441, 6.885, 21.626], [5.331, 9.122, 19.612], [10.796, 5.784, 19.674], [7.904, 2.301, 16.257], [8.674, 9.126, 16.51], [5.689, 3.791, 15.141], [5.377, 2.497, 19.152], [0.574, 2.063, 17.167], [8.329, 3.852, 14.225], [3.241, 7.632, 15.739], [7.565, 8.155, 17.511], [2.328, 5.754, 12.523], [0.601, 1.612, 13.248], [5.656, 0.843, 14.742], [3.625, 2.518, 11.446], [2.584, 10.416, 18.766], [1.318, 1.493, 15.251], [10.566, 4.213, 16.111], [3.957, 4.03, 13.085], [1.797, 7.639, 11.767], [3.38, 0.808, 15.58], [5.251, 8.887, 15.623]]}, "notes_on_the_results": {"known_limit": "Where our DFT code holds a lanthanide's 4f shell in the core, it uses pslibrary's PAW files with an added f projector. That projector was set by agreement with VASP, so a repeat in VASP isn't wholly independent. "}, "run_times": ["melt and quench of 2 cells with the learned potential PET-MAD, 64 runs (165 atoms): 2,125 to 6,753 s each on 4 vCPUs (AMD EPYC, Intel Xeon).", "r²SCAN relaxation in our DFT code, 128 runs (165 atoms): 125 to 867 s each on 16 vCPUs (AMD EPYC, Intel Xeon).", "HSE06 single point in our DFT code, 4 runs (165 atoms): 452 to 1,089 s each on 16 vCPUs (AMD EPYC, Intel Xeon)."]}